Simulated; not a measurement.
{"formula": "Mg2GaCr3S8", "space_group": "R-3m", "property": "magnetic ordering temperature, exchange couplings and magnons", "method": {"name": "r²SCAN fit to collinear orders' energies, with a classical Monte Carlo", "program": "The DFT code and UppASD 6.0.2", "known_error": "On insulators in our tests, it came within a quarter of the measured ordering temperature for 8 of 17, and was mostly too high."}, "notes": ["The couplings are from the energies of collinear orders, with the relaxed crystal held. 14 runs were made, in cells of up to 28 atoms. The k-meshes have 24 to 50 points.", "The magnons are from linear spin-wave theory without anisotropy.", "The Curie–Weiss temperature is much rougher than an ordering temperature, and can have the wrong sign where couplings compete.", "A coupling's neighbours are the number of such pairs that an atom of its first site has, on average.", "With the same couplings, quantum spins S would have mean-field and Curie–Weiss temperatures (S + 1)/S times as large as these classical ones.", "For Cr, Mn, Fe and Ni, r²SCAN's couplings are about 1.2 to 2.2 times too strong (judging by Alaei et al., arXiv:2504.15764). Classical spins order too low, which partly hides that in the temperature.", "The remaining notes are on the crystal's structure and ground state.", "r²SCAN can choose the wrong magnetic order, or give one to a crystal that really has none."], "caution": "The crystal's structure or ground state is in some doubt; see the notes after the results.", "structure": {"cell": {"a": 7.217, "c": 17.694}, "sites": [["Mg", "6c", 0, 0, 0.3756], ["Ga", "3a", 0, 0, 0], ["Cr", "9d", 0.5, 0, 0.5], ["S", "6c", 0, 0, 0.2378], ["S", "18h", 0.151, 0.849, 0.0887]], "relaxed_in": "r²SCAN", "starting_structure": "a calculated one from the Materials Project"}, "values": {"neel_temperature_K": 116, "mean_field_temperature_K": 185, "curie_weiss_temperature_K": 111, "model_keeps_the_order": true, "magnon_bandwidth_meV": 51, "fastest_magnon_speed_km_per_s": 5.7, "slowest_magnon_speed_km_per_s": 4.2, "mean_spins_with_what_they_induce_μB": {"Cr": 3.0}, "chief_couplings": [{"pair": "Cr–Cr", "distance_Å": 3.61, "neighbours": 4, "spins": "parallel", "J_meV": 11.1}, {"pair": "Cr–Cr", "distance_Å": 6.26, "neighbours": 4, "spins": "opposed", "J_meV": -1.5}, {"pair": "Cr–Cr", "distance_Å": 7.22, "neighbours": 4, "spins": "parallel", "J_meV": -1.5}, {"pair": "Cr–Cr", "distance_Å": 7.22, "neighbours": 2, "spins": "opposed", "J_meV": -1.1}, {"pair": "Cr–Cr", "distance_Å": 7.22, "neighbours": 4, "spins": "opposed", "J_meV": -0.3}]}, "ground_state": {"method": "r²SCAN", "program": "dft", "energy_above_hull_meV_per_atom": 28, "magnetic_order": "antiferromagnetic"}, "notes_on_the_results": {"notes": ["They are fitted to E = −Σ J e·e over pairs of unit vectors, so a positive J favours parallel spins. There are 7 couplings, out to 7.2 Å, which take in those of longer bonds. Of the couplings, 2 are too small to tell from none, and taken as none. The fit misses the energies by 0.27 meV per spin, where those energies span 35 meV per spin.", "All of one atom's couplings add up to: Cr +47.9 meV. In such a sum each counts as positive where it favours this order. In the model, parallel spins lie 9.6 meV per spin above this order, with the structure held.", "In the model this order is stable against every small turn, so no spiral, canting or other order lies lower.", "The remaining notes are on the crystal's structure and ground state.", "Without a U, the gap in r²SCAN of a compound with moments on an open d shell can be several times too narrow."]}, "run_times": {"this_property": ["r²SCAN single point, 4 runs (spin-polarised): from 15 s (14 atoms, 50 k-points) to 22 s (28 atoms, 25 k-points) on 4 vCPUs (AMD EPYC), summing to 78 s.", "r²SCAN single point, 10 runs (28 atoms, spin-polarised): from 11 s to 21 s (both of those: 24 k-points) on 16 vCPUs (AMD EPYC), summing to 2.5 min.", "UppASD, classical Heisenberg Monte Carlo temperature scan with the model's ground state and spin waves (6 spins and 54 couplings per cell, supercells of some thousands of spins): 17 s on 16 vCPUs (Intel Xeon).", "Together these used 49 vCPU-minutes."]}}